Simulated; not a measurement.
{"formula": "Tl3TaS4", "space_group": "I-43m", "property": "the gap in a hybrid made for molecules, with unscreened exchange at long range", "method": {"name": "a long-range corrected hybrid, starting from the crystal as relaxed in r²SCAN+rVV10", "program": "dft", "settings": {"hybrid": "CAM-B3LYP"}, "run_in": "CAM-B3LYP", "as_run": ["The DFT code calculated the crystal as relaxed in r²SCAN+rVV10, with no atom moved, in CAM-B3LYP, which has 19% exact exchange at short range and 65% at long range, with parameters fitted to molecules."], "in_general": "CAM-B3LYP (Yanai et al., 2004) and LC-ωPBE (Vydrov and Scuseria, 2006) lack a crystal's screening. Spin–orbit coupling and zero-point motion are left out. Allowing for those, in our tests CAM-B3LYP's gaps were 1 to 3 eV too wide in semiconductors and main-group oxides, and LC-ωPBE's 4 to 5, reaching 5 and 7 with partly filled d shells. CAM-B3LYP was within about 1 eV in alkali halides and alkaline-earth fluorides. The DFT code gives the levels and the moments. Our own scripts find the band edges, taking levels between the k-mesh's points from a like hybrid of shorter range.", "caveats": ["Spin–orbit coupling, which is left out, may narrow this gap. In our tests on 202 insulators with thallium, pooled over methods from PBE and r²SCAN to hybrids and G₀W₀, it took 0.15 eV off the gap in the median, and up to 1.0."]}, "notes": ["The DFT code calculated the crystal as relaxed in r²SCAN+rVV10, with no atom moved, in CAM-B3LYP, which has 19% exact exchange at short range and 65% at long range, with parameters fitted to molecules."], "structure": {"cell": {"a": 7.652}, "sites": [["Tl", "6b", 0, 0.5, 0.5], ["Ta", "2a", 0, 0, 0], ["S", "8c", 0.1718, 0.1718, 0.1718]], "relaxed_in": "r²SCAN+rVV10", "starting_structure": "a measured one from the Crystallography Open Database"}, "values": {"band_gap_by_CAM-B3LYP_in_eV": 5.81}, "notes_on_the_results": {"notes": ["Band gap (CAM-B3LYP): 5.81 eV, indirect, from N to H. The least direct gap is 5.86 eV, at N. Spin–orbit coupling, which is left out, may narrow this gap. In our tests on 202 insulators with thallium, pooled over methods from PBE and r²SCAN to hybrids and G₀W₀, it took 0.15 eV off the gap in the median, and up to 1.0. r²SCAN+rVV10's own gap is 2.81 eV, and its least direct gap is 2.82 eV."]}, "run_times": {"this_calculation": ["CAM-B3LYP single point (8 atoms, 4×4×4 k-mesh): 25 s on 16 vCPUs (Intel Xeon).", "The DFT code, double-range-separated hybrid single point with band energies (8 atoms, 4×4×4 k-mesh, bands at 2 k-points): 32 s on 16 vCPUs (AMD EPYC).", "Together these used 15 vCPU-minutes."]}}